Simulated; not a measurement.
{"step": "Mo(C6H6)2* → Mo(C6H6)* + C6H6*", "covered_by": "H*, 18 in the cell, or 10.8 a nm²", "abbreviations": {"C6H6": "benzene, C6H6"}, "face": "Mo(321)", "about": "Part of a network of reactions for the thermal atomic layer deposition of Mo on itself. The slab was cut from the crystal at rev-vdW-DF2's lattice (a = 3.149 Å), and is 8.2 Å thick, with its lowest 45% of atoms held. It has narrow (110) terraces, between close-packed steps. In rev-vdW-DF2's tests of this slab with Cl, CO and an adatom, a finer k-mesh than the energies' moved an energy of adsorption by up to 0.02 eV (0.9%), a wider cell (where the site was the same) by 0.010 eV (0.5%), and more held layers by 0.007 eV (0.4%), where the percentages are of those energies' mean size.", "method": "Plane-wave PAW DFT in our DFT code. rev-vdW-DF2 made the structures and vibrations, from starts that learned potentials proposed, and r²SCAN+rVV10, optB88-vdW and RPBE are single points on those structures. optB88-vdW is close kin to rev-vdW-DF2, so their agreement shows little. RPBE has no dispersion, so it binds large fragments too weakly, to the slab and to each other. A star marks what is adsorbed. Energies are electronic, with no zero-point energy unless they say so. PET-MAD ran with D3 dispersion. The slab is Mo99, with its lowest 45 atoms held, in a cell of 1.67 nm² by 25 Å, with a dipole correction. Its k-mesh is 2×2 shifted for structures and 2×2 shifted for energies, which are extrapolated from a Gaussian smearing of 0.2 eV. Each energy had a search for lower electronic states. rev-vdW-DF2's also tested for a magnet, and the other methods have spin only where it found one. In a bond or a structure the slab's atoms are marked (s) and the layer's (l), and z is from the slab's highest atom under the layer alone. Atoms count as bonded within 1.22 times the sum of their covalent radii plus 0.1 Å, and hollows of different stacking aren't told apart. Wavenumbers are with the slab held still, so by the reduced mass the stretch of a bond to one of its atoms is too low, by up to about half where that atom is much the lighter. The layer is held still too, so the stretch of a heavy atom's bond to one of its light atoms can be several times too low. The layer's copies are spectators, and whatever the equation names is added to them. Every structure has that same count, which stay whole on the slab but are arranged anew, and its energy is taken against the layer alone, as its own search arranged it, which needn't be the lowest way. What is added can squeeze the spectators into the rest of a small cell, which can cost more than on a wide face at this coverage. Only a metal atom that is added, bare or in a complex, may bond to spectators, and not if one of its ligands is their like. Any other bond to one counts as another species, and so as another step. Whether such a layer would form, or last at a process's temperature, isn't tested here. Each reactant and product is at its lowest found, in a cell of its own with the whole layer. But Mo(C6H6)2* was sought by landing the free molecule, so a lower form may lie behind a barrier. A path may pass through such a form, and the values still count from the given one.", "the_layer_alone_in_rev-vdW-DF2": {"copies_by_their_bonds": {"H to 2 Mo": 9, "H to 3 Mo": 9}}, "search": "The learned potential PET-MAD began 32 scans, tried tops in 80 further arrangements of the spectators, and refined the lowest. A further search put DFT's top on the clean face among the spectators. Another search began from a low pose of Mo(C6H6)2* that DFT had relaxed. DFT tried only the lowest few paths, and a lower one may exist. Moves between sites, of the spectators too, are taken to be faster than the step.", "known_errors": ["Against 15 barriers of small molecules on Ru, Rh, Ir and NiAl, derived from measurements (three are those of functionals that match molecular beams, one of them RPBE), the mean absolute error was 0.41 eV (46% of the mean size) in rev-vdW-DF2, 0.50 (55%) in r²SCAN+rVV10, 0.35 (39%) in optB88-vdW and 0.16 (18%) in RPBE. On average rev-vdW-DF2 put the 7 from the gas 0.56 eV (77%) too low, the 5 splittings on the surface 0.29 eV (31%) too low and the 3 recombinations 0.28 eV (22%) too high. In rev-vdW-DF2, 29 differences between them of over 0.2 eV (0.87 on average) were 58% off, and 86% had the right sign. So rev-vdW-DF2 missed our pass mark (0.2 eV and 25%, with differences under 50% off and 85% right in sign). RPBE met it. Trends between faces are barely tested. No measured case had a halogen, a precursor or a large ligand, or was on Mo or a silicide.", "In all 26 whole reactions that were checked against tabulated enthalpies (of metal halides, carbonyls and RuO₄), all four methods put the way from the gaseous precursor to the film too far uphill, by a mean 1.6 to 1.9 eV a molecule (47% to 57% of the mean size). Their spread doesn't show this error, and how it's shared among the steps is unknown.", "That check is of clean faces. Among spectators only two values were checked, water's binding among O on Ru and CO's barrier to burning among O on Rh (with 0.44 of a layer, against the measured 0.5), and the mean absolute error was 0.18 eV (20% of the mean size) in rev-vdW-DF2, 0.33 (37%) in r²SCAN+rVV10, 0.18 (21%) in optB88-vdW and 0.27 (30%) in RPBE. These are too few for a pass.", "A lower arrangement may exist. A fragment that is no step's reactant has seldom had such a start.", "Of 161 random states and tops on covered faces, a search twice as long from another seed found one lower by over 0.1 eV for 29 (18%), by 1.12 eV at most, and only a higher one for 25. It found one for 1 of the 2 that had none.", "In 14 random cases with no spin in the narrower cells, VASP's r²SCAN+rVV10 gave the saddles' heights over their two ends within 0.008 eV of this program's on average (1.0% of their mean size), and 0.04 eV at worst."], "outcome": "On the lowest proposed path DFT found no saddle, and its products relaxed straight back to the reactants. The path may rise further, so the barrier is a lower bound for it. The top is no stationary point: DFT relaxed it with its reacting coordinates held where PET-MAD's path was highest, and with springs on any other bond within the adsorbate that was about to part.", "top_above_the_reactants_eV": {"covered": {"r²SCAN+rVV10": 0.36, "RPBE": 0.31}}, "top_above_the_free_molecule_eV": {"covered": {"r²SCAN+rVV10": -3.37, "optB88-vdW": -2.52, "RPBE": 0.16, "signs": "differ, but only by RPBE's"}}, "entrance": "PET-MAD pressed the molecule through the layer onto the slab and lifted it off in several ways, and DFT relaxed only the highest point of the lowest one or two, with the height of its centre held and springs that keep its bonds from stretching far, which can raise it. A point whose layer then moved by over 0.8 Å is passed over, so the easiest way in may be lower. It lay 2.2 Å from the slab, and at -0.25 eV against the free molecule in rev-vdW-DF2. So no clear barrier over the gas was seen, but the potential may hide one further in. In rev-vdW-DF2 it takes 1.6 eV/Å to hold it there, so it's on a steep slope, and the top lies elsewhere.", "rates": {"about": "By transition-state theory, at kT/h over the highest in free energy of the top and the two sides, with no tunnelling, diffusion or count of equivalent paths. Where two fragments meet, a constant is per site, and is to be multiplied by both coverages. The adsorbate's atoms vibrate harmonically on a rigid slab, with imaginary modes and those under 50 cm⁻¹ raised to that, which understates the entropy of what is loosely bound. They leave out the layer's own vibrations and the entropy of its arrangements. The products apart have no energy here, so no rise to them is counted.", "°C": [200, 300, 400], "forward": {"rev-vdW-DF2_zero_point_change_to_the_top_eV": 0.02, "rev-vdW-DF2_prefactor_over_the_top_at_300_°C_per_s": "9.8e+12", "log10_rate_constant_per_s": {"rev-vdW-DF2": [9.1, 9.8, 10.3], "r²SCAN+rVV10": [8.9, 9.6, 10.2], "optB88-vdW": [9.1, 9.8, 10.3], "RPBE": [9.5, 10.1, 10.6], "range": [0.6, 0.5, 0.4], "range_without_RPBE": [0.2, 0.2, 0.1]}}, "from_the_gas": {"about": "Of an ideal gas that is trapped at every collision, and then either leaves or takes this step, on 15 sites a nm². It assumes a free way to where the path begins, which may be a ready hole in the layer, so the real chance may be orders of magnitude lower.", "collisions_per_site_and_s_at_10_Pa": [5100.0, 4600.0, 4300.0], "log10_chance_per_collision_if_the_way_in_is_free": {"rev-vdW-DF2": [0.0, 0.0, 0.0], "r²SCAN+rVV10": [0.0, 0.0, 0.0], "optB88-vdW": [0.0, 0.0, 0.0], "RPBE": [-6.2, -5.9, -5.7], "range": [6.2, 5.9, 5.7], "range_without_RPBE": [0.0, 0.0, 0.0]}}}, "in_rev-vdW-DF2": {"apart": {"Mo(C6H6)2*": "Mo to 6 Mo; C to 2 Mo (×4); C to 1 Mo (×4); C to 3 Mo; Mo to a spectator's H"}, "along_the_path": {"before": {"eV_against_the_top_on_the_structures_mesh": -0.25, "parting_Mo1–C6_Å": 2.66, "bonded": "Mo to 6 Mo; C to 2 Mo (×4); C to 1 Mo (×4); C to 3 Mo"}, "top": {"eV_against_the_top_on_the_structures_mesh": 0.0, "parting_Mo1–C6_Å": 3.27, "bonded": "Mo to 6 Mo; C to 2 Mo (×4); C to 1 Mo (×5)"}}, "at_the_top": {"bonds_to_the_slab_Å": {"Mo1–Mo(s)": [2.49, 2.63, 2.66, 2.99, 3.11, 3.16], "C2–Mo(s)": [2.49, 2.5], "C4–Mo(s)": [2.31], "C6–Mo(s)": [2.4], "C8–Mo(s)": [2.53, 2.66], "C10–Mo(s)": [2.21], "C12–Mo(s)": [2.4, 2.48], "C14–Mo(s)": [2.37], "C16–Mo(s)": [2.42, 2.5], "C18–Mo(s)": [2.32]}, "own_bonds_Å": {"C2–C4": 1.43, "C4–C6": 1.44, "C6–C8": 1.44, "C8–C10": 1.43, "C2–C12": 1.47, "C10–C12": 1.44, "Mo1–C14": 2.49, "C14–C16": 1.49, "C16–C18": 1.44, "Mo1–C20": 2.4, "C18–C20": 1.49, "Mo1–C22": 2.32, "C20–C22": 1.43, "Mo1–C24": 2.27, "C14–C24": 1.46, "C22–C24": 1.41}, "bader_charge_e": -1.3, "bader_charges_e": {"Mo1": 0.41, "C2": -0.19, "C4": -0.15, "C6": -0.18, "C8": -0.17, "C10": -0.17, "C12": -0.24, "C14": -0.23, "C16": -0.24, "C18": -0.15, "C20": -0.15, "C22": -0.13, "C24": -0.17}, "work_function_eV": {"the_layer_alone": 5.09, "with_it": 3.91}, "wavenumbers_cm-1": "55 88 104 134 138 155 157 170 189 219 224 256 273 311 333 357 372 438 449 525 529 548 560 586 590 690 717 720 742 748 779 784 790 828 829 850 863 868 876 907 920 949 972 978 983 1062 1079 1081 1098 1102 1119 1250 1263 1275 1302 1307 1354 1356 1357 1365 1375 1394 1427 2864 2989 3003 3015 3022 3049 3057 3058 3067 3077 3083 3089", "to_the_nearest_spectators_Å": ["H15–H(l) 2.33", "H21–H(l) 2.37", "H7–H(l) 2.40"]}}, "notes": ["On the clean face, the Mo–C distance is already 2.86 Å in the minimum before the saddle, which is past what counts as a bond. ", "The two faces' tops are bound in unlike ways, so their difference includes a change of path."], "doubts": ["Some of these results are doubtful; see the notes after them."], "notes_on_the_results": {"doubts": ["Mo(C6H6)2* has a ring that lies on the surface, and holds its Mo by only one carbon, so it's well on the way to splitting.", "Mo(C6H6)2* on the clean face has a ring that lies on the slab, and holds its Mo by only one carbon, so it's well on the way to splitting.", "Another path has a saddle in rev-vdW-DF2, at +0.39 eV from this top."]}, "run_times": ["a search for a fragment's layers with the learned potential PET-MAD (139 atoms): 1,909 s on 16 vCPUs (AMD EPYC).", "anneals by molecular dynamics, and relaxations with a learned potential, and not DFT (117 atoms): 124 s on one shared H100.", "relaxations with a learned potential, and not DFT (117 atoms): 2 s on one shared H100.", "rev-vdW-DF2 relaxation of a slab in our DFT code, 4 runs (117 atoms): 101 to 269 s each on 16 vCPUs (AMD EPYC, Intel Xeon).", "rev-vdW-DF2 single point on a slab in our DFT code, with a search for lower electronic states, 4 runs (117 to 142 atoms): 66 to 848 s each on 16 vCPUs (AMD EPYC).", "a search for a fragment's poses with the learned potential PET-MAD (124 atoms): 1,890 s on 16 vCPUs (AMD EPYC).", "a search for a step's saddles with the learned potential PET-MAD, 5 runs (124 to 142 atoms): 1,460 to 5,278 s each on 16 vCPUs (AMD EPYC, Intel Xeon).", "a search for a fragment's poses among spectators with the learned potential PET-MAD (142 atoms): 1,255 s on 16 vCPUs (Intel Xeon).", "rev-vdW-DF2 search for a saddle and its ends in our DFT code, with the learned potential PET-MAD choosing the steps, 3 runs (142 atoms): 2,877 to 5,221 s each on 16 vCPUs (AMD EPYC, Intel Xeon).", "r²SCAN+rVV10 single point on a slab in our DFT code, with a search for lower electronic states, 2 runs (117 to 142 atoms): 314 to 1,341 s each on 16 vCPUs (AMD EPYC, Intel Xeon).", "optB88-vdW single point on a slab in our DFT code, with a search for lower electronic states, 2 runs (117 to 142 atoms): 72 to 92 s each on 16 vCPUs (AMD EPYC, Intel Xeon).", "RPBE single point on a slab in our DFT code, with a search for lower electronic states, 2 runs (117 to 142 atoms): 104 to 149 s each on 16 vCPUs (Intel Xeon).", "rev-vdW-DF2 force constants of an adsorbate by finite differences in our DFT code, 5 runs (142 atoms): 1,278 to 2,349 s each on 16 vCPUs (AMD EPYC, Intel Xeon)."]}